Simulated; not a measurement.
{"series": "Binding of L, with a charge of −1, to give Cu(II) with 2 × L, at a net charge of 0", "what_changes": "the ligand L", "about": "These values are gathered from the members' own records, and the series may have further members that aren't given here. A pair of members is compared in the methods that have both. The methods disagree on it if two put it in opposite orders, each by more than any stated margin, and it's otherwise too close to tell if one is within that margin. Signs are counted likewise. A percentage is null where the mean size is within the margin. Agreement between methods doesn't show that they're right.", "quantities": [{"quantity": "log₁₀ K of binding, with 12 outer waters", "methods_and_checks": ["Single points in def2-TZVPD and SMD water, with any CCSD(T) in a local approximation (DLPNO) and near its basis limit, on B3LYP-D4's structures and vibrations of the lowest forms that a learned potential proposed, at 25 °C. Any CCSD(T) has ωB97M-V's outer waters. All methods share their arrangements, which scatter by about 6 kJ/mol a solute, so small differences between members may be chance. Against 553 binding constants that were measured, or follow from measured constants, ωB97M-V's values with 12 outer waters were 2.5 powers of ten off on average (50% of their mean size), with a mean error of +1.8. The other methods' average misses were: PBE0-D3(BJ) 3.3, r²SCAN-D4 2.9, CCSD(T) 2.5 (on 131). Between like-charged cases that differ only in the ion or the ligand, the 2741 changes were off by 67% of their measured mean size, and 92% of the 1754 of a power of ten or more had the right sign. Within one oxidation state, the 2708 changes were off by 67% of their measured mean size, and 92% of the 1736 of a power of ten or more had the right sign. The check of ωB97M-V, whose marks were 2 powers of ten, 50% and 85%, was missed."]}, {"quantity": "log₁₀ K of binding, with no outer waters", "methods_and_checks": ["Single points in def2-TZVPD and SMD water, with any CCSD(T) in a local approximation (DLPNO) and near its basis limit, on B3LYP-D4's structures and vibrations of the lowest forms that a learned potential proposed, at 25 °C. Each species' form was chosen by ωB97M-V, allowing for outer waters, and so needn't be its lowest without them, or in another method. Against 553 binding constants that were measured, or follow from measured constants, ωB97M-V's values with no outer waters were 9.3 powers of ten off on average (185% of their mean size), with a mean error of +9.3. The other methods' average misses were: PBE0-D3(BJ) 10.0, r²SCAN-D4 10.1, LC-ωPBE-D3(BJ) 10.4, CCSD(T) 9.1 (on 188). Between like-charged cases that differ only in the ion or the ligand, the 2741 changes were off by 121% of their measured mean size, and 93% of the 1754 of a power of ten or more had the right sign. Within one oxidation state, the 2708 changes were off by 120% of their measured mean size, and 93% of the 1736 of a power of ten or more had the right sign. The check of ωB97M-V, whose marks were 2 powers of ten, 50% and 85%, was missed."], "members": [{"member": "5-aminotetrazolate, as CH₂N₅⁻", "note": "[Cu(CH₂N₅)(H₂O)₅]⁺ + CH₂N₅⁻ ⇌ [Cu(CH₂N₅)₂(H₂O)₃] + 2 H₂O. Its record lists a doubt.", "ωB97M-V": 7.5, "PBE0-D3(BJ)": 8.7, "r²SCAN-D4": 8.3, "LC-ωPBE-D3(BJ)": 9.7}, {"member": "acetate, as C₂H₃O₂⁻", "note": "[Cu(C₂H₃O₂)(H₂O)₅]⁺ + C₂H₃O₂⁻ ⇌ [Cu(C₂H₃O₂)₂(H₂O)₃] + 2 H₂O.", "ωB97M-V": 7.5, "PBE0-D3(BJ)": 8.6, "r²SCAN-D4": 9.1, "LC-ωPBE-D3(BJ)": 8.7}, {"member": "acetylacetonate, as C₅H₇O₂⁻", "note": "[Cu(C₅H₇O₂)(H₂O)₄]⁺ + C₅H₇O₂⁻ ⇌ [Cu(C₅H₇O₂)₂(H₂O)₂] + 2 H₂O.", "ωB97M-V": 14.0, "PBE0-D3(BJ)": 14.0, "r²SCAN-D4": 14.6, "LC-ωPBE-D3(BJ)": 14.9}, {"member": "bromide, as Br⁻", "note": "[CuBr(H₂O)₄]⁺ + Br⁻ ⇌ [CuBr₂(H₂O)₃] + H₂O.", "ωB97M-V": 6.3, "PBE0-D3(BJ)": 7.1, "r²SCAN-D4": 7.3, "LC-ωPBE-D3(BJ)": 7.2}, {"member": "fluoride, as F⁻", "note": "[CuF(H₂O)₅]⁺ + F⁻ ⇌ [CuF₂(H₂O)₄] + H₂O. Its record lists a doubt.", "ωB97M-V": 13.3, "PBE0-D3(BJ)": 13.0, "r²SCAN-D4": 14.2, "LC-ωPBE-D3(BJ)": 12.3}, {"member": "glycinate, as C₂H₄NO₂⁻", "note": "[Cu(C₂H₄NO₂)(H₂O)₄]⁺ + C₂H₄NO₂⁻ ⇌ [Cu(C₂H₄NO₂)₂(H₂O)] + 3 H₂O.", "ωB97M-V": 16.0, "PBE0-D3(BJ)": 17.3, "r²SCAN-D4": 16.9, "LC-ωPBE-D3(BJ)": 18.8}, {"member": "iodide, as I⁻", "note": "[CuI(H₂O)₄]⁺ + I⁻ ⇌ [CuI₂(H₂O)₃] + H₂O.", "ωB97M-V": 5.1, "PBE0-D3(BJ)": 6.4, "r²SCAN-D4": 6.8, "LC-ωPBE-D3(BJ)": 6.8}, {"member": "nitrate, as NO₃⁻", "note": "[Cu(NO₃)(H₂O)₅]⁺ + NO₃⁻ ⇌ [Cu(NO₃)₂(H₂O)₄] + H₂O.", "ωB97M-V": 1.0, "PBE0-D3(BJ)": 1.0, "r²SCAN-D4": 2.2, "LC-ωPBE-D3(BJ)": 0.6}, {"member": "peroxide, as HO₂⁻", "note": "[Cu(HO₂)(H₂O)₄]⁺ + HO₂⁻ ⇌ [Cu(HO₂)₂(H₂O)₃] + H₂O.", "ωB97M-V": 11.5, "PBE0-D3(BJ)": 12.2, "r²SCAN-D4": 13.7, "LC-ωPBE-D3(BJ)": 11.7}, {"member": "phosphate, as H₂PO₄⁻", "note": "[Cu(H₂PO₄)(H₂O)₅]⁺ + H₂PO₄⁻ ⇌ [Cu(H₂PO₄)₂(H₂O)₄] + H₂O.", "ωB97M-V": 7.8, "PBE0-D3(BJ)": 8.4, "r²SCAN-D4": 8.8, "LC-ωPBE-D3(BJ)": 8.6}, {"member": "silicate, as H₃SiO₄⁻", "note": "[Cu(H₃SiO₄)(H₂O)₅]⁺ + H₃SiO₄⁻ ⇌ [Cu(H₃SiO₄)₂(H₂O)₄] + H₂O.", "ωB97M-V": 8.8, "PBE0-D3(BJ)": 9.1, "r²SCAN-D4": 9.4, "LC-ωPBE-D3(BJ)": 9.2}], "agreement": {"margin": 0.5, "all methods": {"on_each_member's_sign": {"agree": 11, "disagree": 0}, "on_each_pair's_order": {"agree": 47, "disagree": 1, "too_close_to_tell": 7}}, "PBE0-D3(BJ) against ωB97M-V": {"on_each_member's_sign": {"agree": 11, "disagree": 0}, "on_each_pair's_order": {"agree": 50, "disagree": 0, "too_close_to_tell": 5}, "mean_difference": 0.636, "mean_absolute_difference_as_percent_of_the_mean_size": 7.7, "mean_absolute_difference_in_changes_between_members_as_percent_of_their_mean_size": 13.2}, "r²SCAN-D4 against ωB97M-V": {"on_each_member's_sign": {"agree": 11, "disagree": 0}, "on_each_pair's_order": {"agree": 48, "disagree": 0, "too_close_to_tell": 7}, "mean_difference": 1.14, "mean_absolute_difference_as_percent_of_the_mean_size": 12.7, "mean_absolute_difference_in_changes_between_members_as_percent_of_their_mean_size": 11.0}, "LC-ωPBE-D3(BJ) against ωB97M-V": {"on_each_member's_sign": {"agree": 11, "disagree": 0}, "on_each_pair's_order": {"agree": 49, "disagree": 0, "too_close_to_tell": 6}, "mean_difference": 0.882, "mean_absolute_difference_as_percent_of_the_mean_size": 12.7, "mean_absolute_difference_in_changes_between_members_as_percent_of_their_mean_size": 25.3}}}, {"quantity": "the product's shortest bond from the centre to that ligand, in Å", "methods_and_checks": ["B3LYP-D4 in C-PCM water, with no outer waters. Each species' form was chosen by ωB97M-V, allowing for outer waters, and so needn't be its lowest without them, or in another method."], "members": [{"member": "5-aminotetrazolate, as CH₂N₅⁻", "note": "In [Cu(CH₂N₅)₂(H₂O)₃].", "B3LYP-D4": 1.955}, {"member": "acetate, as C₂H₃O₂⁻", "note": "In [Cu(C₂H₃O₂)₂(H₂O)₃].", "B3LYP-D4": 1.968}, {"member": "acetylacetonate, as C₅H₇O₂⁻", "note": "In [Cu(C₅H₇O₂)₂(H₂O)₂].", "B3LYP-D4": 1.966}, {"member": "bromide, as Br⁻", "note": "In [CuBr₂(H₂O)₃].", "B3LYP-D4": 2.456}, {"member": "fluoride, as F⁻", "note": "In [CuF₂(H₂O)₄].", "B3LYP-D4": 1.877}, {"member": "glycinate, as C₂H₄NO₂⁻", "note": "In [Cu(C₂H₄NO₂)₂(H₂O)].", "B3LYP-D4": 1.982}, {"member": "iodide, as I⁻", "note": "In [CuI₂(H₂O)₃].", "B3LYP-D4": 2.629}, {"member": "nitrate, as NO₃⁻", "note": "In [Cu(NO₃)₂(H₂O)₄].", "B3LYP-D4": 2.055}, {"member": "peroxide, as HO₂⁻", "note": "In [Cu(HO₂)₂(H₂O)₃].", "B3LYP-D4": 1.948}, {"member": "phosphate, as H₂PO₄⁻", "note": "In [Cu(H₂PO₄)₂(H₂O)₄].", "B3LYP-D4": 1.981}, {"member": "silicate, as H₃SiO₄⁻", "note": "In [Cu(H₃SiO₄)₂(H₂O)₄].", "B3LYP-D4": 1.92}]}]}